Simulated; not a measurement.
{"formula": "Tl3Zn2MnF9", "space_group": "P-3m1", "property": "orbital make-up of the electronic states", "method": {"name": "r²SCAN+U (U = 1.7 eV on Mn), with Löwdin's projections of the states", "program": "our DFT code", "known_error": "In our tests on eleven compounds of Cr to Ni, VASP's U, which acts on other orbitals than our DFT code's, gave the d states 1 to 9 points more of the valence edge, in one made the lowest empty state another band's, and moved the d states' centre up by up to 0.4 eV and the anion's p down by up to 0.6 in the five where those were compared, while another choice of orbitals often changes a share by 10 to 60% of itself."}, "notes": ["Our DFT code projects the states on free atoms' orbitals, made orthogonal by Löwdin's method, and our own script averages over energy, so counts and shares are approximate.", "A shell's centre is the mean energy of the middle 80% of its filled states, over all its element's atoms, and its marks are the means around their 10% and 90% points. Its count includes its share of the bonds, so a formally empty shell has one too.", "What a shell has below the lowest energy that is counted, as in the 2s bands of N, O and F, is left out, so its count can be short.", "In our tests against measurement (in arXiv:1505.05245 and arXiv:2007.11150), r²SCAN put the d states of Zn and Cd 1.6 to 3.2 eV too high.", "Energies are from the valence-band top, and states are counted down to −12 eV, or −17 for Tl 6s and Zn 3d. A shell may have gaps between its marks, so its centre is a mean and needn't be a level. Weight in a distant band can pull a mark far out, and the centre too.", "The U lowers the filled states of the shell that it acts on and raises the empty ones, so these figures depend on its size.", "The shares of the highest filled and the lowest empty state are means over any states that are degenerate with them. Those within 0.3 eV can differ, since a flatter band nearby can outweigh that state.", "The rest of the states lies in shells that aren't named, such as most elements' outer s, or in no orbital, as between the atoms. Most metals' empty p shells aren't projected on, so their neighbours' counts and shares take in part of that weight.", "These states are calculated without spin–orbit coupling, which would split Tl 6p.", "The remaining notes are on the crystal's structure and ground state.", "In our tests on five chlorides and bromides, the gap in r²SCAN with a U was up to 1.5 eV too narrow. We have tested no fluoride, whose gap may be several eV too narrow.", "With spin–orbit coupling a gap in r²SCAN+U is usually too narrow, so it needn't be nearer the real one than the gap without.", "r²SCAN+U can choose the wrong magnetic order, or give one to a crystal that really has none."], "caution": "The crystal's structure or ground state is in some doubt; see the notes after the results.", "structure": {"cell": {"a": 5.883, "c": 7.211}, "sites": [["Tl", "1a", 0, 0, 0], ["Tl", "2d", "1/3", "2/3", 0.3306], ["Zn", "2d", "1/3", "2/3", 0.837], ["Mn", "1b", 0, 0, 0.5], ["F", "3e", 0.5, 0, 0], ["F", "6i", 0.1701, 0.8299, 0.6722]], "relaxed_in": "r²SCAN+U (U = 1.7 eV on Mn)", "starting_structure": "a calculated one from the Alexandria database"}, "values": {"filled_shells": {"Tl 6s": {"electrons_per_atom": 1.9, "centre_eV": -2.73, "lower_mark_eV": -5.8, "upper_mark_eV": -1.0}, "Tl 6p": {"electrons_per_atom": 0.5, "centre_eV": -4.23, "lower_mark_eV": -5.7, "upper_mark_eV": -2.5}, "Zn 3d": {"electrons_per_atom": 10.0, "centre_eV": -4.62, "lower_mark_eV": -6.1, "upper_mark_eV": -2.7}, "Mn 3d": {"electrons_per_atom": 5.1, "centre_eV": -1.75, "lower_mark_eV": -4.9, "upper_mark_eV": -0.2}, "F 2p": {"electrons_per_atom": 5.7, "centre_eV": -3.94, "lower_mark_eV": -6.0, "upper_mark_eV": -2.3}}, "shares_within_0.3_eV_of_the_valence_band_top_percent": {"Mn 3d": 64, "F 2p": 30, "Zn 3d": 3, "the rest": 3}, "shares_within_0.3_eV_of_the_conduction_band_bottom_percent": {"Tl 6p": 69, "F 2p": 9, "Mn 3d": 2, "Tl 6s": 1, "the rest": 19}, "shares_of_the_highest_filled_state_percent": {"Mn 3d": 59, "F 2p": 35, "Zn 3d": 5, "the rest": 1}, "shares_of_the_lowest_empty_state_percent": {"Tl 6p": 70, "F 2p": 8, "Mn 3d": 2, "the rest": 19}}, "ground_state": {"method": "r²SCAN+U", "program": "our DFT code", "energy_above_hull_meV_per_atom": 0, "magnetic_order": "antiferromagnetic"}, "notes_on_the_results": {"notes": ["The remaining notes are on the crystal's structure and ground state.", "The ground state's band edges weren't searched for again with spin–orbit coupling, so its gap with that may be too wide."]}, "run_times": {"this_property": ["Our DFT code, r²SCAN+U single point with density of states (30 atoms, 5×5×5 k-mesh, 11×11×11 k-mesh for the density of states, spin-polarised): 5.1 min on 16 vCPUs (Intel Xeon)."]}}